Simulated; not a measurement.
{"formula": "Ti5Sn3", "space_group": "P6_3/mcm", "property": "orbital make-up of the electronic states", "method": {"name": "r²SCAN, with Löwdin's projections of the states", "program": "our DFT code", "known_error": "In our tests on 61 crystals, our DFT code and VASP agreed within 0.05 eV on a centre and 1 point on a share nine times in ten, but another choice of orbitals often changes a share by 10 to 60% of itself, and typically moves a centre by 0.1 eV, or by 0.3 for an early metal's d and 0.7 for a metal's p."}, "notes": ["Our DFT code projects the states on free atoms' orbitals, made orthogonal by Löwdin's method, and our own script averages over energy, so counts and shares are approximate.", "A shell's centre is the mean energy of the middle 80% of its filled states, over all its element's atoms, and its marks are the means around their 10% and 90% points. Its count includes its share of the bonds, so a formally empty shell has one too.", "Energies are from the Fermi level, and states are counted down to −17 eV. A shell may have gaps between its marks, so its centre is a mean and needn't be a level. Weight in a distant band can pull a mark far out, and the centre too.", "Densities of states are of both spins, and are converged to about 5%, except beside narrow peaks and in dips. Those at the Fermi level are averaged over about 0.1 eV, so beside a steep edge they take in its tail.", "The rest of the states lies in shells that aren't named, such as most elements' outer s, or in no orbital, as between the atoms. Most metals' empty p shells aren't projected on, so their neighbours' counts and shares take in part of that weight.", "These states are calculated without spin–orbit coupling, which would split Sn 5p."], "values": {"filled_shells": {"Ti 3d": {"electrons_per_atom": 3.0, "centre_eV": -1.4, "lower_mark_eV": -4.1, "upper_mark_eV": -0.3}, "Sn 5s": {"electrons_per_atom": 1.4, "centre_eV": -8.12, "lower_mark_eV": -9.7, "upper_mark_eV": -4.9}, "Sn 5p": {"electrons_per_atom": 3.2, "centre_eV": -3.0, "lower_mark_eV": -5.6, "upper_mark_eV": -1.4}}, "states_at_the_fermi_level_per_eV_per_atom": 0.67, "mean_states_per_eV_per_atom_in_ranges_from_the_fermi_level": {"−1.5 to 0 eV": 0.93, "−0.3 to 0 eV": 0.62, "0 to 0.3 eV": 0.87, "0 to 1.5 eV": 1.19}, "shares_at_the_fermi_level_percent": {"Ti 3d": 92, "Sn 5p": 3, "the rest": 5}, "states_at_the_fermi_level_per_eV_per_atom_of_its_element": {"Ti 3d": 0.99, "Sn 5s": 0.003, "Sn 5p": 0.062}}, "structure": {"cell": {"a": 8.04, "c": 5.426}, "sites": [["Ti", "4d", "1/3", "2/3", 0], ["Ti", "6g", 0.2441, 0, 0.25], ["Sn", "6g", 0.6088, 0, 0.25]], "relaxed_in": "r²SCAN", "starting_structure": "a measured one from the Crystallography Open Database"}, "ground_state": {"method": "r²SCAN", "program": "our DFT code", "energy_above_hull_meV_per_atom": 0, "magnetic_order": "none"}, "notes_on_the_results": {"notes": ["Within 1.5 eV of the Fermi level the density of states, per eV and atom and averaged over about 0.1 eV, is highest (2.09) at +1.40 eV. Within 1.5 eV of the Fermi level it is lowest (0.60) at −0.15 eV."]}, "run_times": {"this_property": ["Our DFT code, r²SCAN single point with density of states (16 atoms, 175 k-points, 1,200-point k-mesh for the density of states): 33 s on 16 vCPUs (AMD EPYC)."]}}